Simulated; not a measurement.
{"formula": "Sr2MgRhO6", "space_group": "I4/m", "property": "lattice thermal conductivity", "of": {"temperature_K": 600}, "method": {"name": "the phonons' Boltzmann equation with three-phonon, four-phonon and isotope scattering but none by spins, and wave-like tunnelling between branches, on forces from r²SCAN", "program": "The DFT code, phono3py 4.13 and FourPhonon 1.3, with our own scripts for the force constants", "known_error": "In our tests near 300 K, some in PBEsol, crystals that were too anharmonic for this method or had imaginary modes came out at 0.3 to 4 times the measured value."}, "notes": ["The crystal is taken as perfectly ordered, and any mixing of its elements on one kind of site, as in a solid solution, would usually lower the conductivity, and greatly if their masses differ widely.", "The forces are those of the antiferromagnetic state that was calculated, at 0 K. Heat that the spins carry is left out, and so is their scattering of phonons. That scattering would lower the lattice's part, above all where the spins are disordered. In our test at 300 K, MnF₂, MnO and MnTe, and NiO and Fe₂O₃ with a U, came out at 0.7 to 1.4 times their measured conductivities, but Cr₂O₃ at 3.4 times.", "An element's sites are numbered in the order in which the structure lists them.", "Wavevectors q are in the reciprocal axes of the conventional cell.", "The remaining notes are on the crystal's structure and ground state.", "r²SCAN can choose the wrong magnetic order, or give one to a crystal that really has none."], "caution": "Some of these results are doubtful; see the notes after them.", "structure": {"cell": {"a": 5.534, "c": 7.923}, "sites": [["Sr", "4d", 0, 0.5, 0.25], ["Mg", "2a", 0, 0, 0], ["Rh", "2b", 0, 0, 0.5], ["O", "4e", 0, 0, 0.2576], ["O", "8h", 0.2241, 0.2914, 0]], "relaxed_in": "r²SCAN", "starting_structure": "a calculated one from the Open Quantum Materials Database"}, "values": {"conductivity_W_per_m_K": null}, "ground_state": {"method": "r²SCAN", "program": "dft", "energy_above_hull_meV_per_atom": 0, "magnetic_order": "antiferromagnetic", "kind_of_order_is_decided_in_this_method": false}, "notes_on_the_results": {"notes": ["The conductivity isn't settled, since at 600 K the calculated widths of its phonons are on average 8.6% of their frequencies, and we trust this perturbation theory only up to 8%. The fitted force constants give no imaginary phonon.", "The solution itself came to 1.54 W/(m K), as a mean over directions. That and the figures below may be far off, and count as no values. In our tests, crystals that were too anharmonic mostly came out at 0.4 to 0.9 times their measured conductivities, but CuI at 4 times. The force constants were fitted to the forces in 64 randomly displaced supercells, without the long-range forces of Born charges, which couldn't be calculated.", "By direction, the solution came to 1.51 W/(m K) in the plane of a and b, and 1.61 along c.", "The heat capacity is 3.20 MJ/(m³ K). In displacements as large as classical thermal motion's, the cubic forces are 23% of the harmonic ones. The strongest bonds set that figure, which says little of a loosely held atom. Over all the modes, most of which carry little heat, the phonons' widths are on average 8.6% of their frequencies. Four-phonon collisions make 28% of the scattering of those that carry the heat.", "Half of the heat is carried by phonons below 149 cm⁻¹, and nine tenths below 585, in a spectrum that reaches 748 and whose widest gap runs from 448 to 501. Half is carried by free paths of over 0.75 nm, in modes that hold 9.5% of the heat capacity. Half is carried by phonons that are faster than 2.5 km/s, and half by those that live longer than 0.36 ps. These medians follow whichever modes still carry the heat, so more scattering can raise them.", "By frequency, in steps of 100 cm⁻¹ from zero, the shares of the heat are 42, 20, 5, 12, 4, 9 and 7%, with 1% above 700. By branch, counted from the lowest at each wavevector, the first 6 carry 13, 21, 6, 3, 2 and 2%, and the other 24 together 52%.", "These are the 8 modes with the largest shares of the heat on this mesh of 810 wavevectors, each with its number of equivalent wavevectors, its frequency, speed and lifetime, and their joint share: branch 2 at q = (1/9, 0, 0), ×4, 26 cm⁻¹, 3.8 km/s, 8.4 ps, 3.5%; branch 3 at q = (0, 0, 1/5), ×2, 51 cm⁻¹, 5.5 km/s, 2.8 ps, 1.7%; branch 1 at q = (1/9, 0, 1/5), ×8, 36 cm⁻¹, 3.2 km/s, 2.5 ps, 1.5%; branch 2 at q = (1/9, 0, 1/5), ×8, 37 cm⁻¹, 3.3 km/s, 2.2 ps, 1.4%; branch 2 at q = (1/9, 1/9, 1/5), ×8, 45 cm⁻¹, 3.5 km/s, 2.2 ps, 1.4%; branch 3 at q = (1/9, 0, 0), ×4, 43 cm⁻¹, 6.3 km/s, 1.1 ps, 1.2%; branch 2 at q = (1/9, 1/9, 0), ×4, 35 cm⁻¹, 3.6 km/s, 3.2 ps, 1.1%; branch 1 at q = (1/9, 1/9, 1/5), ×8, 42 cm⁻¹, 3.1 km/s, 2.1 ps, 1.0%. The modes nearest Γ also stand for the longer waves that the mesh misses, so their shares, and those of the lowest frequencies, depend on the mesh. The four-phonon rates are sampled at random, so the lifetime and share of a mode that is scattered mostly that way can be far off.", "It would be 32% higher without four-phonon scattering, the same with one isotope of each element, and 1% lower by relaxation times, which treat every collision as resisting the flow. Tunnelling between modes gives 38% of it, or 0.58 W/(m K), which is left out of the shares of the heat above. Our own correction for the longest sound waves, which phono3py's mesh samples poorly, gives 4% of the conductivity. In grains of 100 nm, whose walls scatter every phonon, it is 1.51 W/(m K), or 98% as much. That includes 0.59 W/(m K) of tunnelling, which was calculated again with the walls' scattering added to the modes' widths. Of the heat in those grains, tunnelling aside, half is carried below 154 cm⁻¹ and nine tenths below 587, and the lowest three branches carry 38%. With tunnelling, the conductivity within such a grain is 1.48 W/(m K) along a, 1.48 along b and 1.58 along c. Tunnelling isn't calculated again for the mean values without four-phonon scattering and with one isotope of each element, but is held at 0.58 W/(m K).", "By the fitted force constants, the lowest optical mode at Γ is 56 cm⁻¹, with 95% of its kinetic energy on O (52% on O1 and 43% on O2); and the lowest mode of the waves that double the cell, at q = (1/2, 1/2, 0), is 50 cm⁻¹, with 66% of its kinetic energy on O (33% on O2 and 33% on O1) and 34% on Sr. A mode can be low because its atoms are heavy, so these shares needn't show which atom is held most loosely.", "At 600 K its phonons are strongly damped. Heat then also shifts their frequencies, which is left out, and can change the value by a third or more.", "A separate calculation of its harmonic spectrum, by frozen waves, found no imaginary mode at its own wavevectors.", "The remaining notes are on the crystal's structure and ground state.", "The crystal's relaxation began in space group R-3 with 10 atoms in the primitive cell, and didn't keep that symmetry, though it ended within 0.03 Å of some that it had lacked.", "The magnetic order is undecided, since the states that were compared may fill their orbitals differently.", "Without a U, the gap in r²SCAN of a compound with moments on an open d shell can be several times too narrow.", "The ground state leaves out spin–orbit coupling, which is strong on Rh, and can change or remove the moments, and with them the order and any gap."]}, "run_times": {"this_property": ["Drawing of randomly displaced supercells: 3 s on 4 vCPUs (AMD EPYC).", "r²SCAN single point, 68 runs (spin-polarised): from 29 s (60 atoms, 30 k-points) to 5.1 min (100 atoms, 36 k-points) on 16 vCPUs, summing to 2.0 h.", "PBEsol+U single point, 12 runs (20 atoms, spin-polarised): from 14 s (24 k-points, light settings) to 40 s (36 k-points) on 4 vCPUs (Intel Xeon), summing to 5.2 min.", "PBEsol+U search for the lowest filling of the orbitals, 2 runs (20 atoms, 12 k-points, spin-polarised, light settings): 11 to 15 s each on 4 vCPUs (Intel Xeon).", "PBEsol+U relaxation, 2 runs (20 atoms, spin-polarised): 24 s (150 k-points, 7 steps) and 56 s (378 k-points, 2 steps) on 16 vCPUs (Intel Xeon).", "PBEsol+U single point with band energies, 2 runs (20 atoms, 378 k-points, spin-polarised): 41 s (bands at 52 k-points) and 54 s (bands at 455 k-points) on 16 vCPUs (Intel Xeon).", "phono3py and FourPhonon, phonon Boltzmann transport with three-phonon scattering and randomly sampled four-phonon processes, after a fit of force constants to given forces (10 atoms, 810 three-phonon q-points): 3.3 min on 16 vCPUs (AMD EPYC).", "Together these used 33 vCPU-hours."]}}